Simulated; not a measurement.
{"property": "migration barrier of a dopant or an impurity", "host": "Sc2O3", "host_structure": "bixbyite", "guest": "Zr", "defect": "interstitial Zr", "charge": 4, "unpaired_electrons": 0, "choice_of_charge": "A rough first look in r²SCAN tried the charges +4, +3 and +2. This one was taken as the lowest of those over part of the gap. It needn't be the stable one at a given Fermi level.", "definition": "The highest point of the lowest path that was found on which the guest can travel without end in at least one direction, counted from the defect's lowest form (a form is a relaxed local minimum), at a fixed charge and spin. As for diffusion in equilibrium, the path needn't pass through that form, though a guest that starts there has to get out of it first. The guest may take a host atom's site while that atom stays beside it (within 3.3 Å for the lowest form, unless the path has a lower one, and about 4.7 Å on the way, or 0.3 Å more in the larger cell). It leaves out the energy to form the defect, and any trapping at others.", "method": "Plane-wave PAW DFT in our DFT code, on the host's r²SCAN lattice, with the supercell fixed and all atoms free. Forms were relaxed from many starts and joined by climbing-image elastic bands, in r²SCAN at 420 eV, in 80 sites with one mean-value k-point. The search then went on from its low forms and hops in 320 sites with the Γ point. In all it took 219 relaxations and 141 bands in r²SCAN. r²SCAN's barrier is from single points on the deciding structures, at 520 eV with one mean-value k-point. HSE06's adds to each of those the change from r²SCAN to HSE06 in the 80-site cell, where both relaxed the forms and the bands. HSE06 had no search of its own. The barrier has no spin polarisation. Single points at 420 eV, with the searches' k-points, then tested the lowest form and the highest saddle against r²SCAN's triplet and, if that lay under 2.5 eV above, against a start with opposite spins. Warnings about magnetism can come from those. A charged cell has a uniform background, and no correction, which would nearly cancel in a barrier. There is no zero-point, thermal, spin–orbit or added dispersion term.", "known_errors": "Against measured barriers of interstitials, r²SCAN missed 13 in covalent semiconductors, mostly silicon, by 0.11 eV on average (at worst 0.75 too low); 5 of H, Li and He in TiO₂, SnO₂ and In₂O₃ by 0.42 eV on average (at worst 1.15 too low); and 10 loosely measured ones, most in nitrides, by 0.43 eV on average (at worst 1.15 too low). HSE06 did about as well. None was of a halogen or in HfO₂, ZrO₂ or Al₂O₃, and a measured barrier can include trapping or be along a harder direction. The search can miss a lower form or path. A second one, with other random starts and twice the effort, moved 3 of 97 barriers by over 0.1 eV. VASP, on the same structures, came within 0.02 eV of 18 r²SCAN barriers of closed-shell defects in hosts with a gap, on average, and 0.11 at worst.", "migration_barrier_eV": {"r2SCAN": 2.73, "HSE06": 2.71}, "r2SCAN_barrier_is_for_travel": "in all three dimensions", "directions": {"about": "These are r²SCAN's as relaxed, and those by extent count from form A. Directions and planes are in the conventional cell, and stand for their equivalents, which together may span more dimensions than one path does. All but the lowest had a lighter search, and so are upper bounds.", "r2SCAN_barriers_by_extent_of_travel_eV": {"in all three dimensions": 2.73}, "if_it_never_rests_on_a_host_site": {"r2SCAN_barrier_eV": 1.92, "from_a_form_whose_r2SCAN_energy_is_eV": 1.32, "which_is": "Zr between the sites. Nearest to the guest are 6 O at 2.03 to 2.14 Å."}}, "path": {"about": "Structures and energies here are r²SCAN's as relaxed, before the final single points, and energies count from form A. A letter stands for all of a form's copies by symmetry, and a hop may be taken either way. Up to five of the lowest forms are listed, with those on the path. Other atoms than those named may lie well off their sites.", "forms": {"A": {"r2SCAN_energy_eV": 0.0, "is": "Zr on a site of Sc, with a displaced Sc atom 4.0 Å from it. Nearest to the guest are 6 O at 2.05 to 2.18 Å."}, "B": {"r2SCAN_energy_eV": 0.19, "is": "Zr on a site of Sc, with a displaced Sc atom 3.8 Å from it. Nearest to the guest are 6 O at 2.05 to 2.16 Å."}, "C": {"r2SCAN_energy_eV": 0.55, "is": "Zr on a site of Sc, with a displaced Sc atom 2.8 Å from it. Nearest to the guest are 6 O at 1.98 to 2.25 Å."}, "D": {"r2SCAN_energy_eV": 0.64, "is": "Zr 0.6 Å from a site of Sc, with a displaced Sc atom 2.8 Å from it. Nearest to the guest are 3 O at 1.99 Å and 3 O at 2.28 Å."}, "E": {"r2SCAN_energy_eV": 1.32, "is": "Zr between the sites. Nearest to the guest are 6 O at 2.03 to 2.14 Å."}, "F": {"r2SCAN_energy_eV": 1.41, "is": "Zr on a site of Sc, with a displaced Sc atom 3.0 Å from it. Nearest to the guest are 6 O at 2.06 to 2.16 Å."}, "G": {"r2SCAN_energy_eV": 1.45, "is": "Zr on a site of Sc, with a displaced Sc atom 2.9 Å from it. Nearest to the guest are 6 O at 2.02 to 2.18 Å."}, "H": {"r2SCAN_energy_eV": 1.97, "is": "Zr 0.3 Å from a site of Sc, with a displaced Sc atom 2.6 Å from it. Nearest to the guest are 4 O at 1.93 to 2.12 Å and 2 O at 2.41 Å."}}, "hops": [{"hop": 1, "between": ["C", "A"], "largest_moves": "Sc by 2.3 Å and Sc by 2.3 Å", "r2SCAN_energies_along_it_eV": [0.55, 1.04, 1.95, 2.08, 2.3, 2.23, 1.61, 0.45, 0.0]}, {"hop": 2, "between": ["B", "A"], "largest_moves": "Sc by 1.1 Å", "r2SCAN_energies_along_it_eV": [0.19, 0.35, 0.29, 0.09, 0.0]}, {"hop": 3, "between": ["H", "B"], "largest_moves": "Sc by 2.0 Å and Sc by 1.4 Å", "r2SCAN_energies_along_it_eV": [1.97, 2.2, 2.46, 2.12, 1.29, 0.83, 0.45, 0.35, 0.19]}, {"hop": 4, "between": ["H", "E"], "largest_moves": "Zr by 2.2 Å and Sc by 2.0 Å", "r2SCAN_energies_along_it_eV": [1.97, 2.73, 2.61, 2.38, 1.94, 1.95, 1.65, 1.32], "is_the_highest": true}], "a_sequence_of_hops_that_repeats": [1, 2, 3, 4, 4, 3, 2, 1], "at_the_highest_saddle": "Nearest to the guest are 3 O at 1.91 to 2.04 Å and 1 O at 2.32 Å."}, "r2SCAN_as_relaxed_by_sites_in_the_supercell_eV": {"80": 2.65, "320": 2.73, "80, for the larger cell's form and saddle": 2.64}, "structures": {"about": "The cells are the host's r²SCAN ones. The atoms are those within 4.5 Å of the guest, in Å from it, as r²SCAN relaxed them. The saddle needn't lie beside the lowest form.", "space_group": "Ia-3 (206)", "conventional_cell_ang": [[9.835, 0.0, 0.0], [0.0, 9.835, 0.0], [0.0, 0.0, 9.835]], "supercell_ang": [[-9.835, 9.835, 9.835], [9.835, -9.835, 9.835], [9.835, 9.835, -9.835]], "lowest_form": ["Zr 0.00 0.00 0.00", "O -1.01 -0.94 -1.52", "O -1.47 1.25 0.69", "O 1.12 0.89 -1.50", "O -1.09 -1.40 1.14", "O 1.14 1.45 1.15", "O 1.62 -1.24 0.77", "Sc -2.47 -0.02 2.14", "Sc -2.47 -2.15 -0.37", "Sc 2.52 2.12 -0.38", "Sc 2.19 0.33 2.48", "Sc 0.38 -2.52 2.13", "Sc -0.39 2.53 2.14", "O -1.03 0.94 3.39", "O 1.02 -0.96 3.44", "Sc -2.46 -0.01 -2.84", "Sc -2.46 2.82 -0.37", "Sc 0.38 2.47 -2.84", "Sc 2.50 -0.01 -2.85", "Sc -0.37 -2.50 -2.88", "O -3.36 1.27 -1.42", "Sc 2.35 -3.05 -0.56", "O 3.47 -1.34 -1.24", "O 3.79 0.82 0.86", "Sc 3.71 -1.22 0.88", "O -3.80 -0.95 0.82", "O -1.13 3.50 -1.87", "O -1.13 1.37 -3.75", "O 1.21 -1.41 -3.72", "O 1.56 3.59 -1.43", "O -1.06 3.97 0.81", "O -1.50 -3.64 -1.45", "O 1.09 -3.99 0.77", "O 1.13 -3.62 -1.99", "O -3.71 -1.41 -1.87", "O 3.82 1.39 -1.88"], "highest_saddle": ["Zr 0.00 0.00 0.00", "O -0.55 -1.47 -1.09", "O 1.57 0.56 -1.02", "O -1.02 1.02 1.44", "O -0.57 -1.59 1.59", "O 1.61 0.93 1.65", "O -2.46 0.74 -0.80", "Sc 0.69 -0.48 2.66", "O 2.12 -1.78 1.49", "Sc -1.99 -0.53 -2.44", "Sc -1.96 2.52 0.23", "Sc -1.95 -2.63 0.16", "Sc 0.93 2.13 -2.37", "O -0.60 0.92 -3.16", "O -0.57 3.06 -1.27", "Sc -2.19 -0.38 2.67", "Sc 3.07 1.71 0.18", "Sc 0.17 2.33 2.68", "Sc 0.26 -2.99 -2.33", "O -3.30 -1.42 1.37", "Sc 3.07 -0.44 -2.30", "O -3.18 -1.86 -1.32", "O 2.11 3.19 -0.89", "O -0.54 3.67 1.38", "O -0.45 0.46 3.97", "O 1.76 -1.82 -3.18", "O -0.92 -1.77 -3.70", "O -0.93 -4.08 -0.87", "Sc 1.04 -3.20 2.64", "O 2.10 0.87 -3.65", "Sc 3.43 -0.58 2.62", "Sc -4.35 -0.46 -0.15", "O 3.95 -1.70 -0.83", "Sc 0.60 -0.44 -4.37", "Sc 3.06 -3.25 0.21"]}, "warnings_in_any_run_including_those_set_aside": {"cutoff_below_recommended": "The cutoff of 420 eV is below the recommended 500 eV.", "changed_orbitals": "An atom's p, d or f electrons moved to other orbitals or atoms between two SCF runs.", "lost_moment": "An atom or the cell lost its initial magnetic moment.", "changed_spin": "The magnetic moment of an atom or the cell changed by 0.1 Bohr magnetons between two SCF runs.", "neb_end_point": "The last end point is at least 0.533 eV higher than another geometry on the same side of the energy maximum, so the barrier from this end point is underestimated."}, "run_times": ["a first look at one charge, with several r²SCAN relaxations side by side, in our DFT code (81 atoms): 245 s on 16 vCPUs (AMD EPYC).", "a stretch of the search, which is many r²SCAN relaxations and elastic bands, in our DFT code, 4 runs (81 to 321 atoms): 2,346 to 6,467 s each on 16 vCPUs (AMD EPYC).", "r²SCAN single point, in our DFT code, 2 runs (81 atoms): 18 to 19 s each on 16 vCPUs (AMD EPYC).", "r²SCAN single point, at the higher cutoff and on the finer mesh, in our DFT code, 4 runs (321 atoms): 121 to 160 s each on 16 vCPUs (AMD EPYC).", "relaxations in r²SCAN and then in HSE06, in our DFT code, 2 runs (81 atoms): 66 to 75 s each on 16 vCPUs (AMD EPYC).", "elastic bands in r²SCAN and then in HSE06, with their ends' relaxations, in our DFT code, 2 runs (81 atoms): 375 to 485 s each on 16 vCPUs (AMD EPYC).", "HSE06 single point, in our DFT code (81 atoms): 52 s on 16 vCPUs (AMD EPYC).", "r²SCAN single points that test a closed shell against spin-polarised states, in our DFT code, 3 runs (81 to 321 atoms): 46 to 330 s each on 16 vCPUs (AMD EPYC)."]}